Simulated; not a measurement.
{"formula": "CaSnSiO5", "space_group": "C2/c", "property": "surface energy and band edges", "of": {"face": "(1 1 0)", "termination": "O, with CaSiO at 1.43 Å beneath it as cut"}, "method": {"name": "r²SCAN on a slab, with HSE06 for the band edges that are marked so", "program": "dft", "known_error": "In our tests on ten faces, ionisation energies were on average 0.4 eV off in HSE06 and 0.8 in r²SCAN, and up to 1.1 and 1.7 too low (MgO), and seven faces' affinities 0.3 and 0.4 eV off on average, and up to 0.9 and 1.2; the surface energy is untested."}, "notes": ["The band edges are the crystal's own, and leave out the face's states in the gap.", "The cut isn't flat, but goes round some atoms.", "The cut breaks 15.5 Ca–O (2.41 to 2.45 Å) and 5.2 Sn–O (2.09 Å) bonds per nm², for the two new faces together.", "The slab is bare and stoichiometric. A learned potential (PET-OMat) chose its cut and starting positions, from which r²SCAN relaxed it, with its middle held. A reconstruction may have been missed.", "The values leave out spin–orbit coupling.", "The remaining notes are on the crystal's structure and ground state.", "The gap in r²SCAN is typically 20 to 30% too narrow, by our tests."], "caution": "Some of these results are doubtful; see the notes after them.", "values": {"surface_energy_J_per_m2": 1.31, "ionisation_energy_eV": 7.69, "electron_affinity_eV": 3.43, "ionisation_energy_hse06_eV": 8.52, "electron_affinity_hse06_eV": 3.18, "gap_at_face_eV": 2.84, "filled_surface_states_above_valence_top_eV": 1.1, "empty_surface_states_below_conduction_bottom_eV": 0.32, "tensile_surface_stress_averaged_over_directions_N_per_m": 2.0, "outer_atoms_move_out_from_slab_middle_A": {"O": -0.54}}, "structure": {"cell": {"a": 6.696, "b": 8.902, "c": 7.172, "beta": 113.5}, "sites": [["Ca", "4e", 0, 0.3369, 0.25], ["Sn", "4a", 0, 0, 0], ["Si", "4e", 0, 0.6813, 0.25], ["O", "4e", 0, 0.0876, 0.25], ["O", "8f", 0.1093, 0.2131, 0.628], ["O", "8f", 0.1752, 0.4334, 0.9123]], "relaxed_in": "r²SCAN", "starting_structure": "a measured one from the Crystallography Open Database", "slab": {"atoms": 64, "thickness_A": 20.2, "surface_cell": {"a": 5.57, "b": 7.17, "gamma": 103.9}}}, "ground_state": {"method": "r²SCAN", "program": "dft", "energy_above_hull_meV_per_atom": 0, "magnetic_order": "none"}, "notes_on_the_results": {"notes": ["The surface energy isn't converged with thickness: a thinner slab gives 1.47 J/m².", "The gap at the face isn't converged with thickness: a thinner slab's is at most 2.50 eV.", "The surface stress isn't converged with thickness: a thinner slab gives 1.4 N/m."]}, "run_times": {"this_property": ["The learned potential PET-OMat, first guess at the structure, which DFT may not use (16 atoms): 9 s on 4 vCPUs (Intel Xeon).", "The learned potential PET-OMat, screening and relaxations of candidate slabs, 3 runs (at most 128 atoms): from 3.2 min (1 face) to 12 min (15 faces) on 16 vCPUs, summing to 18 min.", "r²SCAN relaxation in a fixed cell (64 atoms, 6 k-points, cell with vacuum, 6 steps): 57 s on 4 vCPUs (Intel Xeon 6975P-C).", "r²SCAN relaxation in a fixed cell, 5 runs (cell with vacuum): from 23 s (64 atoms, 6 k-points, 5 steps) to 58 s (96 atoms, 6 k-points, 7 steps) on 16 vCPUs (AMD EPYC), summing to 3.1 min.", "r²SCAN single point, 4 runs: from 8 s (16 atoms, 72 k-points) to 37 s (64 atoms, 9 k-points, cell with vacuum) on 4 vCPUs, summing to 71 s.", "r²SCAN single point, 8 runs (cell with vacuum): from 11 s (48 atoms, 6 k-points) to 41 s (96 atoms, 8 k-points) on 16 vCPUs (AMD EPYC), summing to 2.9 min.", "r²SCAN single point with band energies, 3 runs (cell with vacuum): from 52 s (64 atoms, 12 k-points, bands at 29 k-points) to 1.9 min (96 atoms, 8 k-points, bands at 22 k-points) on 16 vCPUs (AMD EPYC), summing to 4.0 min.", "r²SCAN single point with band energies, 2 runs (16 atoms, bands at 1 k-point): 7 s (30 k-points) and 7 s (45 k-points) on 4 vCPUs (AMD EPYC).", "HSE06 single point with band energies (16 atoms, 30 k-points, bands at 1 k-point): 18 s on 16 vCPUs (AMD EPYC).", "HSE06 single point, 3 runs (cell with vacuum): from 11 min (48 atoms, 6 k-points) to 2.3 h (64 atoms, 6 k-points) on 16 vCPUs (AMD EPYC), summing to 3.8 h.", "Together these used 69 vCPU-hours.", "These runs were for 3 cuts of its faces together."]}}